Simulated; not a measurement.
{"formula": "Ag2MnAlSe4", "space_group": "I-4", "property": "surface energy and work function", "of": {"face": "(1 1 0)", "terminations": ["half a plane of Se, with AgAl at 0.09 Å beneath it as cut", "half a plane of Se, with Se at 1.86 Å and AgMn at 2.00 Å beneath it as cut"]}, "method": {"name": "r²SCAN+rVV10 on a slab", "program": "dft", "known_error": "In our r²SCAN tests on four faces of Fe and Ni, work functions were 0.25 to 1.0 eV too low, and Fe's mean surface energy matched measurement; other magnets' are untested."}, "notes": ["The slab was started in the crystal's magnetic order, and no other was tried at the face.", "The surface stress is rough: in our test on one face of a metal, it went from 0.8 to 1.9 N/m with the mesh and the thickness.", "The moments are sizes, for each element's outermost atoms, however deep those lie. Each is within a sphere whose radius is about 0.4 of its atom's shortest bond, so a change in that bond at the face changes the value by that alone.", "The cut leaves half of one plane on each side, and a face that ends in a whole plane can have very different values.", "The cut breaks 6.4 Ag–Se (2.61 to 2.62 Å), 3.2 Al–Se (2.39 Å) and 1.1 Mn–Se (2.47 Å) bonds per nm², for the two new faces together.", "The slab's two sides differ, so its energy and stress are their means, and any pair of numbers is in the order of the terminations.", "The slab is bare and stoichiometric. A learned potential (PET-OMat) chose its cut and starting positions, from which r²SCAN+rVV10 relaxed it, with its middle held. A reconstruction may have been missed, and no other thickness was tried.", "The remaining notes are on the crystal's structure and ground state.", "Without a U, r²SCAN+rVV10 can turn an insulating sulfide or selenide with moments into a metal, as r²SCAN did GaV₄S₈ in our tests, though most such metals had no gap in HSE06 either.", "r²SCAN+rVV10 can give a metal moments that are too large, or that the real one lacks, and can choose the wrong order."], "caution": "Some of these results are doubtful; see the notes after them.", "structure": {"cell": {"a": 5.897, "c": 11.292}, "sites": [["Ag", "2a", 0, 0, 0], ["Ag", "2c", 0, 0.5, 0.25], ["Mn", "2b", 0, 0, 0.5], ["Al", "2d", 0, 0.5, 0.75], ["Se", "8g", 0.2229, 0.2562, 0.6278]], "relaxed_in": "r²SCAN+rVV10", "starting_structure": "a calculated one from the Alexandria database", "slab": {"atoms": 48, "thickness_A": 12.5, "surface_cell": {"a": 7.02, "b": 13.72, "gamma": 102.2}}}, "values": {"mean_surface_energy_J_per_m2": 0.62, "work_function_eV": [5.74, 5.77], "mean_tensile_surface_stress_averaged_over_directions_N_per_m": 0.2, "outer_atoms_move_out_from_slab_middle_A": [{"Se": 0.51}, {"Se": -0.68}], "moment_within_spheres_of_topmost_atoms_μB": [{"Mn": 4.22}, {"Mn": {"least": 2.81, "greatest": 4}}], "their_moment_within_spheres_in_the_crystal_μB": [{"Mn": 4.04}, {"Mn": 4.04}]}, "ground_state": {"method": "r²SCAN+rVV10", "program": "dft", "energy_above_hull_meV_per_atom": 58, "magnetic_order": "ferromagnetic"}, "notes_on_the_results": {"notes": ["Relaxing forms new Al–Se bonds of 2.55 Å in place of severed ones.", "It moves Al atoms by up to 2.7 Å, so the values are of a face that has rearranged, and may no longer end as it was cut.", "Another cut of this face gives 0.55 J/m², as the mean of its two sides.", "The remaining notes are on the crystal's structure and ground state.", "The Mn ions lie on a symmetry axis and, by a rough count from the net moment, may have their d level partly filled. Uniform strains that split it led to no clearly lower state, but no run started from a Jahn–Teller distortion that alternates from ion to ion. So r²SCAN+rVV10 could have missed a gap that needs such a distortion, or an order of the orbitals or charges."]}, "run_times": {"this_property": ["The learned potential PET-OMat, first guess at the structure, which DFT may not use (8 atoms): 13 s on 4 vCPUs (Intel Xeon).", "The learned potential PET-OMat, screening and relaxations of candidate slabs, 3 runs (at most 96 atoms): from 49 s (1 face) to 6.0 min (14 faces) on 16 vCPUs (AMD EPYC), summing to 8.0 min.", "r²SCAN+rVV10 relaxation in a fixed cell, 5 runs (spin-polarised, cell with vacuum): from 86 s (24 atoms, 36 k-points, 6 steps) to 18 min (48 atoms, 18 k-points, 12 steps) on 16 vCPUs, summing to 26 min.", "r²SCAN+rVV10 single point, 10 runs (spin-polarised): from 46 s (16 atoms, 100 k-points, cell with vacuum) to 6.4 min (16 atoms, 520 k-points) on 16 vCPUs, summing to 28 min.", "Together these used 17 vCPU-hours.", "These runs were for 5 cuts of its faces together."]}}